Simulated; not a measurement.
{"formula": "Pd14GaAl", "space_group": "P4/mmm", "property": "optical response and colour of a metal", "method": {"name": "r²SCAN", "program": "dft", "known_error": "In our tests on 21 metals, its reflectance near 633 nm missed the measured one by 4 percentage points in the median, but by 19 to 28 in copper, TiN and AuAl₂, and in an earlier test by 38 in VN."}, "notes": ["The spectrum is that of independent particles, without local fields or spin–orbit coupling. The free electrons' damping isn't calculated, but taken as 0.1 eV. The transitions between bands are smeared by 0.1 eV, and their lifetimes, which would smooth peaks and dips, are left out.", "A reflectance is a flat surface's at normal incidence, and the colour is that of its mirror reflection in daylight. They and ε are means over polarisations. The film is free-standing and has that mean ε, and the sunlight is AM1.5G. The sphere is far smaller than the wavelength, and a value for a range is a mean over photon energy.", "The lowest plasmon is taken as the first energy at which ε₁ rises through zero with an ε₂ under 2, or under 5 if that zero is sharp."], "structure": {"cell": {"a": 5.552, "c": 7.647}, "sites": [["Pd", "1a", 0, 0, 0], ["Pd", "1c", 0.5, 0.5, 0], ["Pd", "2e", 0, 0.5, 0.5], ["Pd", "2f", 0, 0.5, 0], ["Pd", "8r", 0.2506, 0.2506, 0.2582], ["Ga", "1b", 0, 0, 0.5], ["Al", "1d", 0.5, 0.5, 0.5]], "relaxed_in": "r²SCAN", "starting_structure": "a calculated one from the Alexandria database"}, "values": {"unscreened_plasma_energy_of_free_electrons_eV": 4.91, "least_unscreened_plasma_energy_over_polarisations_eV": 4.5, "polarisation_of_plasmon_and_onset": "across c", "lowest_plasmon_eV": null, "interband_onset_eV": null, "reflectance_percent": {"450 nm": 60, "550 nm": 66, "633 nm": 69, "650 nm": 69}, "permittivity_at_633_nm": {"ε1": -14, "ε2": 20}, "interband_ε2": {"0.5 eV": 89, "0.75 eV": 62, "1 eV": 47, "1.25 eV": 36, "1.5 eV": 28, "2 eV": 19, "3 eV": 10, "5 eV": 5.2}, "plasmonic_quality_−ε1/ε2_at_633_nm": 0.69, "colour_CIELAB": {"L*": 85, "a*": 1, "b*": 5, "C*": 5}, "sunlight_absorbed_by_an_opaque_piece_percent": 30, "daylight_through_a_10_nm_film_percent": 25, "width_of_hyperbolic_range_eV": 0.0, "absorption_of_a_small_sphere_in_water_um2_per_um3": {"400 to 700 nm": 17, "700 to 1350 nm": 3.5}, "mean_interband_ε2_from_800_to_2500_nm": 49}, "ground_state": {"method": "r²SCAN", "program": "dft", "energy_above_hull_meV_per_atom": 16, "magnetic_order": "none"}, "notes_on_the_results": {"notes": ["The free electrons' plasma energy is 4.91 eV (5.1 across c and 4.5 along c). The plasmon is given for light polarised across c, where the crystal conducts best. That polarisation's ε₁ first rises through zero at 7.17 eV, but with an ε₂ of 2.7 that is too damped to count as a plasmon. With such a loss a zero counts only if its width is under a fifth of its energy, and this one's width is 4.51 eV. That polarisation has no plasmon up to 24 eV.", "For light polarised across c, the ε₂ of the transitions between bands is already over 1 at 0.3 eV, the lowest energy that is looked at, so no onset is given.", "At 633 nm, depending on the polarisation, it reflects 68% across c and 71% along c, a contrast of 3 points.", "The absorption of a small sphere of it in water has no strong, clear peak between 0.5 and 5 eV, but rises to 90 μm² per μm³ by 5 eV. The sphere's plasmon needs ε₁ near −3.5 and a small ε₂.", "From 7.18 eV to 7.24 eV, ε₁ is negative for one polarisation and positive for another. But to count as hyperbolic it has to be larger in size than ε₂ in both, and no such range is 0.05 eV wide. Within that stretch it comes nearest at 7.22 eV, where ε is 0.05 + 2.6i across c and −0.04 + 2.5i along c."]}, "run_times": {"this_property": ["r²SCAN single point with independent-particle optics (16 atoms, 256 k-points, 279 bands, k·p interpolation between the k-points): 8.9 min on 4 vCPUs (Intel Xeon)."]}}